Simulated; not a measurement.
{"formula": "CaGe(PO4)2", "space_group": "C2/c", "property": "quasiparticle band gap", "method": {"name": "G₀W₀ from r²SCAN, without phonons or spin–orbit coupling, but for the values that name the coupling", "program": "dft", "known_error": "In our tests on 11 crystals to which it gave over 7 eV, G₀W₀ from r²SCAN missed the measured band gap by 0.45 eV on average and by up to 0.9, and was too wide in all five oxides and too narrow in three of four fluorides."}, "notes": ["For the gap with spin–orbit coupling, each band edge is moved as the coupling moves it in r²SCAN.", "Excitons absorb light below this gap: by some tens of meV in a covalent semiconductor, by up to several tenths of an eV in an oxide, and by 1 to 4 eV where molecular ions or separate groups, such as NO₂⁻ or VO₄³⁻, hold them.", "The DFT code gives the quasiparticle levels, and our own scripts extrapolate them in plane waves and k-points and interpolate them onto a denser mesh of k-points.", "Coordinates of k are in the reciprocal axes of the conventional cell."], "structure": {"cell": {"a": 15.698, "b": 5.082, "c": 7.781, "beta": 116.88}, "sites": [["Ca", "4e", 0, 0.6701, 0.25], ["Ge", "4c", 0.25, 0.25, 0], ["P", "8f", 0.1423, 0.2364, 0.256], ["O", "8f", 0.0444, 0.2777, 0.0925], ["O", "8f", 0.1432, 0.0296, 0.8577], ["O", "8f", 0.1611, 0.4659, 0.4027], ["O", "8f", 0.2258, 0.2289, 0.2067]], "relaxed_in": "r²SCAN", "starting_structure": "a measured one from the Crystallography Open Database"}, "values": {"band_gap_eV": 7.94, "gap_type": "indirect", "valence_top_at": "zone-boundary point k = (1, 0, 0)", "conduction_bottom_at": "Γ", "least_direct_gap_eV": 8.17, "least_direct_gap_at": "Γ", "numerical_error_eV": 0.07, "quasiparticle_weight_at_valence_top": 0.81, "quasiparticle_weight_at_conduction_bottom": 0.85, "gap_between_the_same_states_in_r²SCAN_eV": 5.23, "gap_between_the_same_states_with_bare_exchange_eV": 15.6, "band_gap_with_spin_orbit_eV": 7.94, "least_direct_gap_with_spin_orbit_eV": 8.18}, "ground_state": {"method": "r²SCAN", "program": "dft", "energy_above_hull_meV_per_atom": 0, "band_gap_eV": 5.23, "magnetic_order": "none"}, "notes_on_the_results": {"notes": ["On 30 k-points, with the screening and the empty bands cut off at 100 eV, G₀W₀'s gap is an unconverged 7.67 eV. Extrapolating the mesh, from 12 and 30 points, changes that by −0.01 eV. Extrapolating the basis, by runs with harder PAW files and cutoffs of up to 260 eV on a coarser mesh, and by a remainder that is fitted to higher cutoffs in small cells, changes it by +0.28 eV. An edge lies between the mesh's points, where the correction is interpolated. The numerical error is about ±0.07 eV, mostly from the basis.", "Leaving out phonons usually makes so wide a gap wider than the real one, but G₀W₀ itself can fall short here, and the two errors then partly cancel: against measured gaps with the phonons' narrowing removed, G₀W₀ from r²SCAN was 0.3 eV too narrow in MgO and 0.9 in LiF.", "Spin–orbit coupling changes r²SCAN's gap by under 0.02 eV."]}, "run_times": {"this_property": ["G₀W₀@r²SCAN quasiparticle energies with their ground state, 3 runs (24 atoms): from 16 s (4 k-points, 711 bands, 100 eV screening cutoff) to 45 s (4 k-points, 758 bands, 105 eV screening cutoff) on 4 vCPUs (AMD EPYC), summing to 1.7 min.", "G₀W₀@r²SCAN quasiparticle energies with their ground state, 2 runs (24 atoms): 25 s (4 k-points, 1,414 bands, 165 eV screening cutoff) and 28 s (30 k-points, 711 bands, 100 eV screening cutoff) on 16 vCPUs (AMD EPYC).", "G₀W₀@r²SCAN quasiparticle energies with their ground state (24 atoms, 4 k-points, 2,718 bands, 260 eV screening cutoff): 66 s on 60 vCPUs (Intel Xeon).", "r²SCAN single point with band energies (24 atoms, 36 k-points, bands at 14 k-points): 16 s on 4 vCPUs (AMD EPYC).", "r²SCAN+SOC single point with band energies (24 atoms, 36 k-points, with a search for the band edges over many further k-points): 22 s on 16 vCPUs (AMD EPYC).", "Together these used 94 vCPU-minutes."]}}